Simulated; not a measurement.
{"formula": "NaYP4O12", "space_group": "P2_1/c", "property": "orbital make-up of the electronic states", "method": {"name": "r²SCAN, with Löwdin's projections of the states", "program": "our DFT code", "known_error": "In our tests on 61 crystals, our DFT code and VASP agreed within 0.05 eV on a centre and 1 point on a share nine times in ten, but another choice of orbitals often changes a share by 10 to 60% of itself, and typically moves a centre by 0.1 eV, or by 0.3 for an early metal's d and 0.7 for a metal's p."}, "notes": ["Our DFT code projects the states on free atoms' orbitals, made orthogonal by Löwdin's method, and our own script averages over energy, so counts and shares are approximate.", "A shell's centre is the mean energy of the middle 80% of its filled states, over all its element's atoms, and its marks are the means around their 10% and 90% points. Its count includes its share of the bonds, so a formally empty shell has one too.", "What a shell has below the lowest energy that is counted, as in the 2s bands of N, O and F, is left out, so its count can be short.", "Energies are from the valence-band top, and states are counted down to −12 eV. A shell may have gaps between its marks, so its centre is a mean and needn't be a level. Weight in a distant band can pull a mark far out, and the centre too.", "The shares of the highest filled and the lowest empty state are means over any states that are degenerate with them. Those within 0.3 eV can differ, since a flatter band nearby can outweigh that state.", "The d shell of Y is wide enough to take in part of the neighbours' states, so its weight in the filled states can be too high.", "The remaining notes are on the crystal's structure and ground state.", "The gap in r²SCAN is typically 20 to 30% too narrow, by our tests."], "caution": "Some of these results are doubtful; see the notes after them.", "values": {"filled_shells": {"Y 4d": {"electrons_per_atom": 1.1, "centre_eV": -3.46, "lower_mark_eV": -5.7, "upper_mark_eV": -0.9}, "P 3p": {"electrons_per_atom": 1.1, "centre_eV": -5.56, "lower_mark_eV": -9.9, "upper_mark_eV": -1.9}, "O 2p": {"electrons_per_atom": 5.0, "centre_eV": -2.7, "lower_mark_eV": -6.9, "upper_mark_eV": -0.5}}, "shares_within_0.3_eV_of_the_valence_band_top_percent": {"O 2p": 97, "P 3p": 1, "the rest": 2}, "shares_within_0.3_eV_of_the_conduction_band_bottom_percent": {"Y 4d": 20, "O 2p": 4, "P 3p": 1, "the rest": 76}, "shares_of_the_highest_filled_state_percent": {"O 2p": 97, "P 3p": 1, "the rest": 2}, "shares_of_the_lowest_empty_state_percent": {"Y 4d": 9, "O 2p": 2, "the rest": 89}}, "structure": {"cell": {"a": 7.164, "b": 13.016, "c": 12.008, "beta": 125.96}, "sites": [["Na", "4e", 0.0617, 0.2226, 0.0621], ["Y", "4e", 0.4633, 0.2188, 0.9765], ["P", "4e", 0.0054, 0.6029, 0.2563], ["P", "4e", 0.1126, 0.6153, 0.7366], ["P", "4e", 0.3445, 0.6289, 0.1968], ["P", "4e", 0.4323, 0.0912, 0.7011], ["O", "4e", 0.0741, 0.5127, 0.7913], ["O", "4e", 0.0941, 0.6272, 0.1648], ["O", "4e", 0.0995, 0.1488, 0.8974], ["O", "4e", 0.1927, 0.6102, 0.4069], ["O", "4e", 0.2049, 0.167, 0.2965], ["O", "4e", 0.2213, 0.6891, 0.8528], ["O", "4e", 0.2926, 0.5808, 0.706], ["O", "4e", 0.3308, 0.7122, 0.1071], ["O", "4e", 0.346, 0.1631, 0.5839], ["O", "4e", 0.3524, 0.5216, 0.1353], ["O", "4e", 0.3647, 0.111, 0.7952], ["O", "4e", 0.4758, 0.1328, 0.1521]], "relaxed_in": "r²SCAN", "starting_structure": "a calculated one from the Materials Project"}, "ground_state": {"method": "r²SCAN", "program": "our DFT code", "energy_above_hull_meV_per_atom": 0, "magnetic_order": "none"}, "notes_on_the_results": {"notes": ["The rest of the states lies in shells that aren't named, such as most elements' outer s, or in no orbital, as between the atoms. At the conduction-band bottom it is so large that the named shells are a poor description. Most metals' empty p shells aren't projected on, so their neighbours' counts and shares take in part of that weight."]}, "run_times": {"this_property": ["Our DFT code, r²SCAN single point with density of states (72 atoms, 36 k-points, 240-point k-mesh for the density of states): 8.9 min on 16 vCPUs (Intel Xeon)."]}}